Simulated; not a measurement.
{"formula": "LiTl2Pu3O12", "space_group": "C2/m", "property": "orbital make-up of the electronic states", "method": {"name": "r²SCAN+U (U = 1 eV on Pu), with Löwdin's projections of the states", "program": "dft", "known_error": "We haven't tested it with a U on an f shell, and without a U another choice of orbitals often changes a share by 10 to 60% of itself, and typically moves a centre by 0.1 eV, or by 0.3 for an early metal's d and 0.7 for a metal's p."}, "notes": ["The DFT code projects the states on free atoms' orbitals, made orthogonal by Löwdin's method, and our own script averages over energy, so counts and shares are approximate.", "A shell's centre is the mean energy of the middle 80% of its filled states, over all its element's atoms, and its marks are the means around their 10% and 90% points. Its count includes its share of the bonds, so a formally empty shell has one too.", "What a shell has below the lowest energy that is counted, as in the 2s bands of N, O and F, is left out, so its count can be short.", "Energies are from the valence-band top, and states are counted down to −12 eV, or −17 for Tl 6s. A shell may have gaps between its marks, so its centre is a mean and needn't be a level. Weight in a distant band can pull a mark far out, and the centre too.", "The U lowers the filled states of the shell that it acts on and raises the empty ones, so these figures depend on its size.", "In reality the 5f states of Pu are much changed by spin–orbit coupling and by correlation, which are left out, so their figures are only a rough guide.", "The shares of the highest filled and the lowest empty state are means over any states that are degenerate with them. Those within 0.3 eV can differ, since a flatter band nearby can outweigh that state.", "The rest of the states lies in shells that aren't named, such as most elements' outer s, or in no orbital, as between the atoms. Most metals' empty p shells aren't projected on, so their neighbours' counts and shares take in part of that weight.", "The d shell of Pu is wide enough to take in part of the neighbours' states, so its weight in the filled states can be too high.", "These states are calculated without spin–orbit coupling, which would split Tl 6p.", "The remaining notes are on the crystal's structure and ground state.", "With spin–orbit coupling a gap in r²SCAN+U is usually too narrow, so it needn't be nearer the real one than the gap without.", "r²SCAN+U can choose the wrong magnetic order, or give one to a crystal that really has none."], "caution": "The crystal's structure or ground state is in some doubt; see the notes after the results.", "values": {"filled_shells": {"Tl 6s": {"electrons_per_atom": 1.8, "centre_eV": -3.09, "lower_mark_eV": -4.9, "upper_mark_eV": -1.4}, "Tl 6p": {"electrons_per_atom": 0.3, "centre_eV": -2.67, "lower_mark_eV": -4.5, "upper_mark_eV": -0.7}, "Pu 6d": {"electrons_per_atom": 1.6, "centre_eV": -3.74, "lower_mark_eV": -4.8, "upper_mark_eV": -2.3}, "Pu 5f": {"electrons_per_atom": 4.8, "centre_eV": -2.17, "lower_mark_eV": -3.5, "upper_mark_eV": -0.9}, "O 2p": {"electrons_per_atom": 4.4, "centre_eV": -2.52, "lower_mark_eV": -4.3, "upper_mark_eV": -0.7}}, "shares_within_0.3_eV_of_the_valence_band_top_percent": {"O 2p": 73, "Pu 5f": 13, "Tl 6s": 5, "Tl 6p": 2, "the rest": 7}, "shares_within_0.3_eV_of_the_conduction_band_bottom_percent": {"Pu 5f": 87, "O 2p": 9, "Pu 6d": 1, "the rest": 2}, "shares_of_the_highest_filled_state_percent": {"O 2p": 68, "Pu 5f": 16, "Tl 6s": 7, "Tl 6p": 2, "the rest": 8}, "shares_of_the_lowest_empty_state_percent": {"Pu 5f": 97, "O 2p": 2, "the rest": 1}, "other_spins_edge_below_the_valence_band_top_eV": 0.07, "other_spins_edge_above_the_conduction_band_bottom_eV": 0.1, "top_and_bottom_have_opposite_spins": true}, "structure": {"cell": {"a": 12.277, "b": 7.841, "c": 7.258, "beta": 119.49}, "sites": [["Li", "2a", 0, 0, 0], ["Tl", "4i", 0.3362, 0, 0.5027], ["Pu", "2c", 0, 0, 0.5], ["Pu", "4e", 0.25, 0.25, 0], ["O", "4i", 0.059, 0, 0.3174], ["O", "4i", 0.32, 0, 0.0811], ["O", "8j", 0.1312, 0.1927, 0.0621], ["O", "8j", 0.1306, 0.1929, 0.6738]], "relaxed_in": "r²SCAN+U (U = 1 eV on Pu)", "starting_structure": "a calculated one from the Alexandria database"}, "ground_state": {"method": "r²SCAN+U", "program": "dft", "energy_above_hull_meV_per_atom": 204, "magnetic_order": "ferrimagnetic", "kind_of_order_is_decided_in_this_method": false}, "notes_on_the_results": {"notes": ["The remaining notes are on the crystal's structure and ground state.", "The crystal's relaxation began in space group R-3m with 18 atoms in the primitive cell, and didn't keep that symmetry.", "The ground state's moments on plutonium are the spins alone, without the orbital moments that spin–orbit coupling brings. The real moments on plutonium, and their order, may be quite different, or they may vanish.", "The magnetic order is undecided, since the lowest states are too close to rank with confidence.", "The electrons with a U may settle in several states, and this is the lowest that a search found in this cell."]}, "run_times": {"this_property": ["r²SCAN+U single point with density of states (18 atoms, 4×4×4 k-mesh, 9×9×9 k-mesh for the density of states, spin-polarised): 6.3 min on 16 vCPUs (Intel Xeon)."]}}